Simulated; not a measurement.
{"formula": "C10H12N2O8S2", "space_group": "P-1", "property": "electric field gradients and quadrupole couplings", "method": {"name": "r²SCAN+rVV10", "program": "dft", "known_error": "In our tests on 74 crystals, 83 quadrupole couplings of various elements lay typically 10% from the measured ones, and within 25% four times in five, though small ones can be far off."}, "notes": ["The gradients are for atoms at rest. Vzz is the tensor's principal value of largest size. A coupling is the size of eQVzz/h, for the isotope's tabulated quadrupole moment Q (Stone, IAEA, INDC(NDS)-0833, 2021). A site's number counts its element's sites in the structure's order.", "Our tests had no ²H, and no ¹⁴N in a molecule. Where water or a CH₃, NH₃ or NH₄ group turns, a measured coupling is an average, and can be far smaller.", "The remaining notes are on the crystal's structure and ground state.", "In a crystal of molecules, the gap in r²SCAN+rVV10 was typically 35 to 45% narrower than by G₀W₀ in our tests."], "caution": "Some of these results are doubtful; see the notes after them.", "values": {"sites": {"C1": {"Vzz_1e21_V_per_m2": -3.33, "asymmetry": 0.78}, "C2": {"Vzz_1e21_V_per_m2": 3.21, "asymmetry": 0.13}, "C3": {"Vzz_1e21_V_per_m2": 4.55, "asymmetry": 0.06}, "C4": {"Vzz_1e21_V_per_m2": 3.34, "asymmetry": 0.23}, "C5": {"Vzz_1e21_V_per_m2": -3.63, "asymmetry": 0.79}, "H1": {"Vzz_1e21_V_per_m2": 2.78, "asymmetry": 0.06, "isotope": "2H", "quadrupole_coupling_size_MHz": 0.192, "highest_NQR_line_MHz": 0.147}, "H2": {"Vzz_1e21_V_per_m2": 2.86, "asymmetry": 0.04, "isotope": "2H", "quadrupole_coupling_size_MHz": 0.198, "highest_NQR_line_MHz": 0.15}, "H3": {"Vzz_1e21_V_per_m2": 2.83, "asymmetry": 0.02, "isotope": "2H", "quadrupole_coupling_size_MHz": 0.196, "highest_NQR_line_MHz": 0.148}, "H4": {"Vzz_1e21_V_per_m2": 2.87, "asymmetry": 0.06, "isotope": "2H", "quadrupole_coupling_size_MHz": 0.198, "highest_NQR_line_MHz": 0.152}, "H5": {"Vzz_1e21_V_per_m2": 2.42, "asymmetry": 0.17, "isotope": "2H", "quadrupole_coupling_size_MHz": 0.168, "highest_NQR_line_MHz": 0.133}, "H6": {"Vzz_1e21_V_per_m2": 2.78, "asymmetry": 0.07, "isotope": "2H", "quadrupole_coupling_size_MHz": 0.192, "highest_NQR_line_MHz": 0.148}, "O1": {"Vzz_1e21_V_per_m2": 12.4, "asymmetry": 0.31, "isotope": "17O", "quadrupole_coupling_size_MHz": 7.66, "highest_NQR_line_MHz": 2.26}, "O2": {"Vzz_1e21_V_per_m2": 12.0, "asymmetry": 0.4, "isotope": "17O", "quadrupole_coupling_size_MHz": 7.45, "highest_NQR_line_MHz": 2.17}, "O3": {"Vzz_1e21_V_per_m2": 27.0, "asymmetry": 0.91, "isotope": "17O", "quadrupole_coupling_size_MHz": 16.7, "highest_NQR_line_MHz": 4.48}, "O4": {"Vzz_1e21_V_per_m2": 12.8, "asymmetry": 0.3, "isotope": "17O", "quadrupole_coupling_size_MHz": 7.9, "highest_NQR_line_MHz": 2.33}, "N": {"Vzz_1e21_V_per_m2": 1.93, "asymmetry": 0.37, "Vzz_axis": "at 90° to the line to its nearest atom, an H", "isotope": "14N", "quadrupole_coupling_size_MHz": 0.956, "highest_NQR_line_MHz": 0.805}, "S": {"Vzz_1e21_V_per_m2": 7.52, "asymmetry": 0.22, "isotope": "33S", "quadrupole_coupling_size_MHz": 12.6, "highest_NQR_line_MHz": 6.36}}}, "structure": {"cell": {"a": 6.837, "b": 6.81, "c": 7.863, "alpha": 71.51, "beta": 87.27, "gamma": 78.82}, "sites": [["C", "2i", 0.0399, 0.2384, 0.0243], ["C", "2i", 0.0487, 0.2567, 0.3684], ["C", "2i", 0.1209, 0.782, 0.6964], ["C", "2i", 0.125, 0.7923, 0.8699], ["C", "2i", 0.2104, 0.2847, 0.2578], ["H", "2i", 0.048, 0.2351, 0.8874], ["H", "2i", 0.0555, 0.2644, 0.5033], ["H", "2i", 0.2494, 0.804, 0.6114], ["H", "2i", 0.2552, 0.8212, 0.9233], ["H", "2i", 0.3201, 0.3072, 0.006], ["H", "2i", 0.3477, 0.3165, 0.2958], ["O", "2i", 0.2419, 0.7907, 0.2892], ["O", "2i", 0.4349, 0.092, 0.7574], ["O", "2i", 0.4521, 0.4063, 0.5291], ["O", "2i", 0.4865, 0.392, 0.8457], ["N", "2i", 0.2005, 0.2768, 0.0904], ["S", "2i", 0.4548, 0.7399, 0.2697]], "relaxed_in": "r²SCAN+rVV10", "starting_structure": "a measured one from the Crystallography Open Database"}, "ground_state": {"method": "r²SCAN+rVV10", "program": "dft", "energy_above_hull_meV_per_atom": 291, "magnetic_order": "none"}, "notes_on_the_results": {"notes": ["By Löwdin's projections, N's p orbital along the axis of Vzz holds 1.19 electrons, and the two across it 1.36 each on average. These counts move charge from anions to cations, so they compare only between sites with like neighbours, and to about 0.03 electron. In our tests an imbalance of under 0.2 electron followed the gradient poorly.", "Where the asymmetry is near 1, Vzz's sign and axis say little."]}, "run_times": {"this_property": ["r²SCAN+rVV10 single point with electric field gradients (34 atoms, 120 k-points): 15 s on 16 vCPUs (AMD EPYC).", "r²SCAN+rVV10 single point (34 atoms, 120 k-points): 23 s on 16 vCPUs (Intel Xeon).", "Together these used 10 vCPU-minutes."]}}